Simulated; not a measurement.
{"formula": "Ba3Lu2O6", "space_group": "I4/mmm", "property": "spin–orbit splittings at the band edges", "method": {"name": "r²SCAN with spin–orbit coupling", "program": "dft", "known_error": "In our tests on 11 semiconductors with no atom heavier than tellurium, r²SCAN's split-off energies were typically 5% under the measured ones (in Carrier and Wei, arXiv:cond-mat/0403409), while its gaps are usually too narrow, and its spin splittings have had only one test against measurement (Sakano et al., arXiv:1205.3005)."}, "notes": ["The bands, and so the gap, were made self-consistent with spin–orbit coupling, with no atom moved.", "The crystal has an inversion, which with time reversal keeps every level twofold, so no band's spins are split.", "r²SCAN puts lutetium's filled 4f level too high, so it may form the valence top here or mix into it, where a real crystal's doesn't.", "Coordinates of k are in the reciprocal axes of the conventional cell.", "The remaining notes are on the crystal's structure and ground state.", "The gap in r²SCAN is typically 20 to 30% too narrow, by our tests."], "structure": {"cell": {"a": 4.295, "c": 21.444}, "sites": [["Ba", "2a", 0, 0, 0], ["Ba", "4e", 0, 0, 0.1825], ["Lu", "4e", 0, 0, 0.3982], ["O", "4e", 0, 0, 0.3021], ["O", "8g", 0, 0.5, 0.0838]], "relaxed_in": "r²SCAN", "starting_structure": "a calculated one, made by putting other elements into a structure from the Materials Project or the Crystallography Open Database and relaxing it with the learned potential PET-OMat"}, "values": {"r²SCAN_gap_without_the_coupling_eV": 2.75, "r²SCAN_gap_with_the_coupling_eV": 2.55, "valence_top_at": "near k = (0, 0, 0.29)", "conduction_bottom_at": "near k = (0.5, 0.5, 0.06)", "valence_spin_splitting_meV": 0, "valence_spin_splitting_coefficient_α_eV_Å": 0, "conduction_spin_splitting_meV": 0, "conduction_spin_splitting_coefficient_α_eV_Å": 0}, "ground_state": {"method": "r²SCAN", "program": "dft", "energy_above_hull_meV_per_atom": 16, "magnetic_order": "none"}, "notes_on_the_results": {"notes": ["Without the coupling, neither edge is a threefold level that lies clear of the other bands, so no split-off energy is given."]}, "run_times": {"this_property": ["r²SCAN+SOC single point with band energies (11 atoms, 64 k-points, with a search for the band edges): 75 s on 16 vCPUs (AMD EPYC)."]}}